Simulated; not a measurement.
{"formula": "Rb4LiPa3Te8", "space_group": "R-3m", "property": "plasma frequency and Fermi velocity", "method": {"name": "r²SCAN+rVV10", "program": "The DFT code and BoltzTraP2 26.3.1", "known_error": "In our tests on 28 metals, its plasma frequencies missed the measured ones by 13% in the median and were mostly too high, most of all in the magnets Fe and FeSn, at 1.7 and 2.6 times the measured."}, "notes": ["BoltzTraP2 interpolated the bands from 280 irreducible k-points. The sums over the Fermi surface are at 300 K, without spin–orbit coupling. The plasma frequency is Drude's, unscreened. All electrons are taken to have one mean free path λ, which isn't calculated. Correlations that make electrons heavier are left out.", "In reality an actinide's 5f bands are much changed by spin–orbit coupling and by correlation, which are left out, so these figures are only a rough guide wherever those bands reach the Fermi level.", "These are the figures of the magnetic order that is given, and can change much with that order.", "The remaining notes are on the crystal's structure and ground state.", "Few compounds of Pa have been made, so a missing competing phase is likelier than usual.", "A partly filled 5f shell has several states in r²SCAN, and a calculation can end in one that is up to 0.1 eV per atom above the lowest, with another gap and another ranking of the magnetic orders. In our tests, r²SCAN's volumes for metals with moments on uranium, plutonium or americium ran from 6% too small to 15% too large.", "The ground state's moments on protactinium are the spins alone, without the orbital moments that spin–orbit coupling brings. The real moments on protactinium, and their order, may be quite different, and in many such metals they vanish.", "DFT can miss strong correlation in the 5f bands of protactinium, so the real states at the Fermi level may be quite different.", "r²SCAN+rVV10 can give a metal moments that are too large, or that the real one lacks, and can choose the wrong order."], "caution": "Some of these results are doubtful; see the notes after them.", "structure": {"cell": {"a": 9.018, "c": 25.431}, "sites": [["Rb", "3a", 0, 0, 0], ["Rb", "9e", 0.5, 0, 0], ["Li", "3b", 0, 0, 0.5], ["Pa", "9d", 0.5, 0, 0.5], ["Te", "6c", 0, 0, 0.236], ["Te", "18h", 0.1655, 0.8345, 0.0996]], "relaxed_in": "r²SCAN+rVV10", "starting_structure": "a calculated one from the Alexandria database"}, "values": {"plasma_frequency_eV": 0.81, "rms_fermi_velocity_1e5_m_per_s": 1.44, "resistivity_times_mean_free_path_1e-16_ohm_m2": 113, "lowest_plasma_frequency_eV": 0.16, "highest_plasma_frequency_eV": 0.98, "resistivity_times_mean_free_path_along_best_axis_1e-16_ohm_m2": 76.6, "resistivity_times_mean_free_path_along_worst_axis_1e-16_ohm_m2": null, "spin_polarisation_of_current_percent": 100}, "ground_state": {"method": "r²SCAN+rVV10", "program": "dft", "energy_above_hull_meV_per_atom": 29, "magnetic_order": "ferromagnetic", "kind_of_order_is_decided_in_this_method": false}, "notes_on_the_results": {"notes": ["The plasma frequency is 0.98 eV in the ab plane and 0.16 along c, with a root mean square of 0.81.", "The resistivity times λ is 76.6 × 10⁻¹⁶ Ω m² in the ab plane and 2900 along c, with a harmonic mean of 113. A product of over 999 isn't given as a value, since it is only rough, and the k-mesh's noise can make it far too low.", "The mean plasma frequency is 0.81 eV for the majority spin and 0.00 eV for the minority spin, which add in squares. In these sums the two spins have 0.45 and 0.00 states per eV and atom. With one relaxation time, the current's spin polarisation is 100%, in favour of the majority spin.", "A plasma frequency under 0.2 eV may be mostly the k-mesh's noise.", "The remaining notes are on the crystal's structure and ground state.", "The magnetic order is undecided, since the lowest states are too close to rank with confidence.", "The gap depends on the order: in r²SCAN+rVV10 and on the same k-points, another state, with opposed spins and no net moment, has a gap of 0.30 eV.", "Spin–orbit coupling takes the ground state's density of states at the Fermi level from 0.45 to 0.57 per eV per atom."]}, "run_times": {"this_property": ["r²SCAN+rVV10 single point with band energies, 7 runs (16 atoms, 432 k-points, spin-polarised): from 55 s (bands at 19 k-points) to 4.8 min (bands at 320 k-points) on 16 vCPUs (Intel Xeon), summing to 20 min.", "BoltzTraP2, band interpolation and Boltzmann transport, 4 runs (16 atoms, 7 bands): from 2 s (19 irreducible k-points) to 2 s (280 irreducible k-points) on 4 vCPUs (AMD EPYC), summing to 8 s.", "Together these used 5.5 vCPU-hours."]}}